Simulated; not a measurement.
{"formula": "SrGa2", "space_group": "Imma", "property": "Bader charges", "method": {"name": "r²SCAN, with Bader's analysis of the density", "program": "our DFT code", "known_error": "In our tests on over 100 crystals, our DFT code's and VASP's mean charges of an element differed by 0.01 e in the median, and by about 0.3 e at most, in perchlorates, where our DFT code's match a calculation with all the electrons."}, "notes": ["A Bader charge is not an oxidation state: in a salt it's usually smaller, and in an alloy it also counts how the atoms share the space.", "Our own script averages the atoms' charges, and gives any maximum of the density on a bond between two like atoms of a non-metal or metalloid to those atoms.", "Electrons between the atoms, as in an electride, count as an atom's unless the density has a maximum there."], "caution": "The crystal's structure or ground state is in some doubt; see the notes after the results.", "structure": {"cell": {"a": 4.71, "b": 7.738, "c": 7.711}, "sites": [["Sr", "4e", 0, 0.25, 0.0476], ["Ga", "8h", 0, 0.069, 0.6604]], "relaxed_in": "r²SCAN", "starting_structure": "a calculated one from the Alexandria database"}, "values": {"mean_charges_e": {"Sr": 1.3, "Ga": -0.65}, "mean_basin_volumes_Å3": {"Sr": 19.8, "Ga": 25.2}}, "ground_state": {"method": "r²SCAN", "program": "our DFT code", "energy_above_hull_meV_per_atom": 49, "magnetic_order": "none"}, "notes_on_the_results": {"notes": ["The remaining notes are on the crystal's structure and ground state.", "The crystal lies 49 meV per atom above another structure of this formula, one from the Materials Project in space group P6/mmm."]}, "run_times": {"this_property": ["Our DFT code, r²SCAN single point with Bader charges (6 atoms, 768 k-points): 25 s on 4 vCPUs (Intel Xeon)."]}}